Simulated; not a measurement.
{"formula": "RbKPbBr4", "space_group": "I4mm", "property": "relaxed structure and formation energy", "method": {"name": "r²SCAN+rVV10", "program": "dft"}, "notes": ["A learned potential took the relaxation's first steps, and DFT finished it. No distortion of lower symmetry was looked for, except any that an order of spins or orbitals brings, so the crystal may be unstable against one.", "The values with spin–orbit coupling rest on a further run, with no atom moved. All the others leave it out. In our tests on four compounds of Pb, formation energies lay 0.12 eV per atom below measured enthalpies on average without the coupling, and 0.03 below with it.", "The hull is built from a list of measured and predicted phases of these elements, in the same method. Most of those were relaxed by a learned potential and then loosely by DFT, which in a few left the potential's cell as it was.", "Without spin–orbit coupling, which lowers free atoms of Tl, Pb, Bi and Po, the cohesive energy is too high.", "A label such as Br1 counts that element's sites, in the structure's order.", "The formation energy is relative to bcc Rb, bcc K, fcc Pb and solid Br₂.", "Our list of phases has no other structure of this formula, so none was compared.", "Without spin–orbit coupling, the gap in r²SCAN+rVV10 of a halide of Tl or Pb is typically about 10% too narrow.", "With spin–orbit coupling a gap in r²SCAN+rVV10 is usually too narrow, so it needn't be nearer the real one than the gap without."], "structure": {"cell": {"a": 5.821, "c": 16.977}, "sites": [["Rb", "2a", 0, 0, 0], ["K", "2a", 0, 0, 0.2711], ["Pb", "2a", 0, 0, 0.6343], ["Br", "2a", 0, 0, 0.458], ["Br", "2a", 0, 0, 0.8073], ["Br", "4b", 0, 0.5, 0.1393]], "relaxed_in": "r²SCAN+rVV10", "before_relaxation": {"source": "a calculated one from the Alexandria database", "space_group": "I4mm", "cell": {"a": 5.939, "c": 17.287}, "sites": [["Rb", "2a", 0, 0, 0], ["K", "2a", 0, 0, 0.276], ["Pb", "2a", 0, 0, 0.637], ["Br", "2a", 0, 0, 0.4616], ["Br", "2a", 0, 0, 0.8086], ["Br", "4b", 0, 0.5, 0.1413]]}}, "values": {"formation_energy_eV_per_atom": -1.506, "energy_above_hull_meV_per_atom": 101, "cohesive_energy_eV_per_atom": 3.05, "band_gap_eV": 2.47, "gap_is_direct": true, "least_direct_gap_eV": 2.47, "density_g_per_cm3": 3.76, "volume_Å3_per_atom": 41.09, "magnetic_order": "none", "formation_energy_with_spin_orbit_eV_per_atom": -1.466, "band_gap_with_spin_orbit_eV": 1.59, "least_direct_gap_with_spin_orbit_eV": 1.59, "dimensions_of_bonding": 3, "is_polar": true, "nearest_neighbours_Å": {"Pb–Br": 2.91, "K–Br": 3.17, "Rb–Br": 3.27}, "neighbours": {"Rb": "9 Br (1 at 3.27, 4 at 3.75 and 4 at 4.18 Å)", "K": "5 Br (1 at 3.17 and 4 at 3.67 Å) [4 more Br at 4.16 Å]", "Pb": "6 Br (4 at 2.91, 1 at 2.94 and 1 at 2.99 Å) [PbBr₆ octahedron]", "Br1": "1 Pb at 2.99 Å, 1 K at 3.17 Å and 4 Rb at 4.18 Å", "Br2": "1 Pb at 2.94 Å and 1 Rb at 3.27 Å", "Br3": "2 Pb at 2.91 Å (177° apart), 2 K at 3.67 Å and 2 Rb at 3.75 Å"}, "lowest_mixture_of_other_formulas": [{"formula": "RbPb2Br5", "space_group": "I4/mcm", "share_of_atoms": 0.49, "formation_energy_eV_per_atom": -1.324, "structure_is_from": "the Materials Project"}, {"formula": "KBr", "space_group": "Fm-3m", "share_of_atoms": 0.286, "formation_energy_eV_per_atom": -1.979, "structure_is_from": "the Materials Project"}, {"formula": "Rb4PbBr6", "space_group": "R-3c", "share_of_atoms": 0.225, "formation_energy_eV_per_atom": -1.75, "structure_is_from": "the Materials Project"}], "energy_above_that_mixture_meV_per_atom": 101}, "notes_on_the_results": {"notes": ["Through its 6 Br, Pb shares corners with 4 Pb (Pb–Br–Pb 177°). That count leaves out Rb and K.", "No moments survive from a start with parallel spins.", "The band gap is direct, at the zone-boundary point k = (0.5, 0.5, 0). Here k is in the reciprocal axes of the conventional cell."], "on_the_method": {"known_error": "On compounds with a large volume per atom in our tests, it missed measured formation enthalpies by 0.06 eV per atom and volumes by 1.7% on average. Its competing phases and elements may have used any of our builds. Put on one zero, their energies agreed within 0.13 meV per atom in nine of ten, but about one magnetic run in fifty ended in another state."}}, "run_times": {"relaxation_and_ground_state": ["The learned potential PET-MAD, first guess at the structure, which DFT may not use (7 atoms): 32 s on 4 vCPUs (AMD EPYC).", "r²SCAN+rVV10 single point, 2 runs (7 atoms, 32 k-points): 9 s and 21 s (spin-polarised) on 4 vCPUs (Intel Xeon).", "r²SCAN+rVV10 relaxation (7 atoms, 32 k-points, 6 steps): 18 s on 4 vCPUs (Intel Xeon).", "r²SCAN+rVV10 relaxation (7 atoms, 147 k-points, 6 steps): 12 s on 16 vCPUs (Intel Xeon).", "r²SCAN+rVV10 single point with band energies, 2 runs (7 atoms, 32 k-points): 13 s (bands at 14 k-points) and 15 s (bands at 41 k-points) on 4 vCPUs (Intel Xeon).", "r²SCAN+rVV10+SOC single point with band energies, 2 runs (7 atoms, 32 k-points): 7 s (bands at 9 k-points) and 10 s (with a search for the band edges over many further k-points) on 16 vCPUs (Intel Xeon).", "Together these used 15 vCPU-minutes."]}}